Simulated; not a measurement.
{"formula": "Y2ZrNiCu2Al3", "space_group": "Amm2", "property": "relaxed structure and formation energy", "method": {"name": "r²SCAN", "program": "dft", "known_error": "On alloys and other crystals with few anions or none in our tests, it missed measured formation enthalpies by 0.05 eV per atom and volumes by 1.5% on average. Its competing phases and elements may have used any of our builds. Put on one zero, their energies agreed within 0.13 meV per atom in nine of ten, but about one magnetic run in fifty ended in another state."}, "notes": ["A learned potential took the relaxation's first steps, and DFT finished it. No distortion of lower symmetry was looked for, except any that an order of spins or orbitals brings, so the crystal may be unstable against one.", "The hull is built from a list of measured and predicted phases of these elements, in the same method. Most of those were relaxed by a learned potential and then loosely by DFT, which in a few left the potential's cell as it was.", "In our tests the cohesive energies of 22 transition metals missed by 0.4 eV per atom on average, and a compound carries its elements' errors in proportion.", "The states at the Fermi level are averaged over about 0.1 eV.", "A label such as Al1 counts that element's sites, in the structure's order.", "Our list of phases has no other structure of this formula, so none was compared."], "values": {"formation_energy_eV_per_atom": -0.518, "energy_above_hull_meV_per_atom": 30, "cohesive_energy_eV_per_atom": 4.65, "band_gap_eV": 0.0, "states_at_fermi_level_per_eV_per_atom": 0.72, "unenhanced_sommerfeld_coefficient_mJ_per_K2_per_mol_of_atoms": 1.69, "density_g_per_cm3": 5.52, "volume_Å3_per_atom": 17.91, "magnetic_order": "none", "dimensions_of_bonding": 3, "is_polar": true, "nearest_neighbours_Å": {"Ni–Al": 2.51, "Cu–Al": 2.61, "Zr–Ni": 2.69, "Y–Ni": 2.87}, "neighbours": {"Y": "1 Ni at 2.87 Å, 4 Cu (2 at 2.89 and 2 at 2.90 Å), 6 Al (4 at 3.16 and 2 at 3.17 Å), 2 Y at 3.57 Å and 2 Zr at 3.61 and 3.62 Å", "Zr": "1 Ni at 2.69 Å, 4 Cu at 2.81 Å, 6 Al (4 at 3.08 and 2 at 3.13 Å) and 4 Y (2 at 3.61 and 2 at 3.62 Å)", "Ni": "6 Al (4 at 2.51 and 2 at 2.60 Å), 1 Zr at 2.69 Å and 2 Y at 2.87 Å", "Cu": "3 Al (1 at 2.61, 1 at 2.63 and 1 at 2.87 Å), 2 Zr at 2.81 Å and 4 Y (2 at 2.89 and 2 at 2.90 Å)", "Al1": "2 Ni at 2.60 Å, 2 Cu at 2.63 Å, 2 Al at 2.80 Å, 2 Zr at 3.13 Å and 4 Y at 3.16 Å", "Al2": "2 Ni at 2.51 Å, 2 Cu at 2.61 and 2.87 Å, 2 Al at 2.72 and 2.80 Å, 2 Zr at 3.08 Å and 4 Y (2 at 3.16 and 2 at 3.17 Å)"}, "shortest_distances_of_other_pairs_Å": {"Cu–Cu": 3.81, "Zr–Zr": 3.94, "Ni–Ni": 3.94}, "lowest_mixture_of_other_formulas": [{"formula": "YCuAl", "space_group": "P-62m", "share_of_atoms": 0.667, "formation_energy_eV_per_atom": -0.483, "structure_is_from": "the Materials Project"}, {"formula": "ZrNiAl", "space_group": "P-62m", "share_of_atoms": 0.333, "formation_energy_eV_per_atom": -0.677, "structure_is_from": "the Materials Project"}], "energy_above_that_mixture_meV_per_atom": 30}, "structure": {"cell": {"a": 3.944, "b": 11.993, "c": 6.816}, "sites": [["Y", "4d", 0, 0.2053, 0], ["Zr", "2a", 0, 0, 0.3898], ["Ni", "2a", 0, 0, 0.784], ["Cu", "4e", 0.5, 0.1587, 0.2986], ["Al", "2b", 0.5, 0, 0.0328], ["Al", "4e", 0.5, 0.1133, 0.6731]], "relaxed_in": "r²SCAN", "before_relaxation": {"source": "a calculated one from the Open Quantum Materials Database", "space_group": "Amm2", "cell": {"a": 3.925, "b": 12.107, "c": 6.891}, "sites": [["Y", "4d", 0, 0.2055, 0], ["Zr", "2a", 0, 0, 0.3886], ["Ni", "2a", 0, 0, 0.7858], ["Cu", "4e", 0.5, 0.1598, 0.2978], ["Al", "2b", 0.5, 0, 0.037], ["Al", "4e", 0.5, 0.1135, 0.671]]}}, "notes_on_the_results": {"notes": ["The formation energy is relative to hcp Y (ferromagnetic in r²SCAN, unlike the real metal; the moments lower that metal by about 40 meV per Y atom), ω-Zr (lower in r²SCAN than its usual form), ferromagnetic fcc Ni, fcc Cu and fcc Al.", "No lower state came from starting with parallel or opposed spins. The first, coarse run had moments, which died in the relaxation."]}, "run_times": {"relaxation_and_ground_state": ["The learned potential PET-OMat, first guess at the structure, which DFT may not use (9 atoms): 9 s on 4 vCPUs (AMD EPYC).", "r²SCAN single point, 10 runs (9 atoms): from 12 s (224 k-points, light settings) to 31 s (540 k-points) on 4 vCPUs (AMD EPYC), summing to 3.4 min.", "r²SCAN single point, 5 runs (18 atoms, spin-polarised, light settings): from 18 s (90 k-points) to 33 s (162 k-points) on 16 vCPUs (AMD EPYC), summing to 2.0 min.", "r²SCAN relaxation, 3 runs (9 atoms): from 20 s (540 k-points, 5 steps) to 22 s (224 k-points, spin-polarised, 7 steps) on 16 vCPUs (AMD EPYC), summing to 63 s.", "r²SCAN single point with band energies (9 atoms, 300 k-points, bands at 247 k-points): 16 s on 16 vCPUs (AMD EPYC).", "Together these used 67 vCPU-minutes."]}}